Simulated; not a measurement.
{"subject": "a clean grain boundary", "material": "Ta (bcc)", "boundary": "Σ43 (335)[1-10] symmetric tilt boundary", "method": "Plane-wave PAW DFT in our DFT code, at 0 K, without vibrations or spin–orbit coupling. The cell is a periodic bicrystal of 96 atoms, with two equivalent boundaries about 12 Å apart. r²SCAN relaxed its atoms (to 0.01 eV/Å, from a shaken start in place of the program's test for saddles) and its third vector, with the other two held at r²SCAN's bulk lattice. The boundary's energy is the bicrystal's excess over the perfect crystal, on the same k-points in the plane. The work of separation is the energy to part one boundary into two faces in the same repeat, so it has no plastic work and no larger reconstruction. The faces are as the cut leaves them, and may keep part of the boundary. r²SCAN relaxed the faces on a coarser mesh, and their energy is on the bicrystal's. The values in PBEsol and RPBE are single points on r²SCAN's structures, scaled evenly to each method's own bulk volume. The bicrystal's mesh has 54 k-points, a Gaussian smearing of 0.15 eV is extrapolated to none, and the smooth cutoff's middle is 450 eV in r²SCAN, 450 eV in PBEsol and 450 eV in RPBE. The search for lower electronic states was on for these energies.", "search": "Potentials only proposed the structures. 11,631 trials, many with annealing, varied the grains' slide and the boundary's number of atoms, in repeats of up to 2 coincidence cells. Most ran on the learned potential NEP89, and the learned potential PET-MAD ranked the best. The first two searches, which were independent, ended on the same energy. r²SCAN relaxed 7 candidates, and this is the lowest that ended soundly, or the simplest within 0.003 J/m² plus 0.7% of it. The cut is the weakest that the potential found among 83 flat and wavy ones, with the two weakest compared in r²SCAN.", "lab_check": "This sort missed its lab check, of clean boundaries in metals. The median of three of our higher-energy boundaries stood for a polycrystal. The energies were measured hot, and ours are at 0 K. Works of separation are unchecked.", "our_tests": "These are of samples from all our crystals. Of 62 boundaries searched again, about three times as long and from other seeds, 4 fell by 3 to 5% in energy and no other by over 1%. In 30, grains 1.7 times as thick changed the energy by 1.3% on average (at most 6.5%), and the excess volume by 0.03 Å (10% of its mean). Relaxing 13 again, with no symmetry and the program's own tolerances and test for saddles, left 12 within 0.5%, while one grain of the other transformed. On six, VASP's r²SCAN was within 3% of our DFT code's in the work of separation, and in the energy within 4%, or 0.003 J/m² for a twin of 0.02.", "doubts": ["Some of these results are doubtful; see the notes after them."], "geometry": {"relation": "The upper grain is the lower one turned by 180° about the boundary's normal.", "disorientation_deg": 60.8, "lower_grain's_directions": {"x": "[1-10]", "y": "[55-6]"}, "r²SCAN_lattice_constants_A": [3.305, 3.305, 3.305], "in_series": ["symmetric tilt about [1-10], at 80.6° (the tilt angle, which is 0° on (001))"]}, "boundary_energy_J_m2": {"r²SCAN": 0.949, "PBEsol": 0.976, "RPBE": 0.888}, "work_of_separation_J_m2": {"r²SCAN": 4.96, "PBEsol": 5.05, "RPBE": 4.27}, "agreement": "The methods agree on the sign of the boundary's energy, and span 9% of r²SCAN's value. The methods agree on the sign of the work of separation, and span 16% of r²SCAN's value.", "r²SCAN_plain_faces": {"about": "r²SCAN relaxed the perfect crystal's slab, 14 Å thick or more and in its smallest repeat, at the flat cut on this plane that the potential found weakest. Where the grains' planes differ, it's the mean of their two slabs. The work to those faces is the work of that cleaving less the boundary's energy.", "work_of_cleaving_the_perfect_crystal_J_m2": 5.89, "work_of_separation_to_those_faces_J_m2": 4.94}, "r²SCAN_form": {"about": "A bond joins atoms within 3.99 Å. An atom is disturbed if its nearest shells, of twelve or more atoms, lie, as a root mean square, over a tenth of the shortest bond from their places in either grain. A hole's radius is the distance from its middle to the nearest nucleus. Counts are for one boundary.", "excess_volume_A3_per_A2": 0.07, "repeat_in_coincidence_cells": 1, "repeat's_area_A2": 71.6, "the_boundary's_plane_is": "no mirror or glide plane", "disturbed_atoms_per_nm2": 23.7, "net_bonds_missing_per_nm2": 0.0, "bonds_cut_in_separation_per_nm2": 61.4, "shortest_distances_A": {"bicrystal": {"Ta–Ta": 2.6}, "bulk": {"Ta–Ta": 2.86}}, "roomiest_hole's_radius_A": {"bicrystal": 2.12, "bulk": 1.85}}, "r²SCAN_sites": {"about": "The 12 most disturbed of the boundary's unlike sites, and then the bulk's.", "columns": ["element", "height_over_the_boundary_A", "in_each_repeat", "bonds", "shortest_bond_A", "mean_bond_A", "voronoi_volume_A3", "bader_charge_e"], "rows": [["Ta", -0.31, 1, 13, 2.6, 3.06, 17.4, -0.25], ["Ta", 0.2, 1, 15, 2.71, 3.2, 19.9, 0.05], ["Ta", -2.77, 1, 12, 2.6, 2.93, 16.9, -0.24], ["Ta", 1.22, 1, 13, 2.69, 2.97, 17.5, -0.02], ["Ta", 1.22, 1, 14, 2.78, 3.05, 18.1, 0.05], ["Ta", 1.22, 1, 14, 2.81, 3.06, 18.4, 0.05], ["Ta", -0.12, 1, 14, 2.71, 3.1, 18.7, 0.01], ["Ta", 1.36, 1, 15, 2.86, 3.16, 19.6, 0.16], ["Ta", 1.27, 1, 14, 2.86, 3.08, 18.6, 0.06], ["Ta", -1.75, 1, 14, 2.7, 3.13, 19.7, 0.09], ["Ta", -1.42, 1, 14, 2.69, 3.05, 18.1, 0.02], ["Ta", -0.15, 1, 14, 2.75, 3.08, 18.1, -0.01], ["Ta", "bulk", null, 14, 2.86, 3.05, 18.0, 0.0]]}, "r²SCAN_structure": {"about": "The relaxed bicrystal, in Cartesian Å. One boundary lies at z = 12.16, and the other at about 0.", "cell": [[4.674, 0.0, 0.0], [2.337, 15.324, 0.0], [0.0, 0.0, 24.325]], "atoms": ["Ta 1.17 7.58 0.20", "Ta 5.84 13.10 1.22", "Ta 5.84 10.27 1.22", "Ta 3.51 0.58 1.22", "Ta 3.51 3.44 1.27", "Ta 3.51 6.30 1.36", "Ta 3.51 9.08 2.32", "Ta 3.51 11.96 2.59", "Ta 3.51 14.82 2.61", "Ta 1.17 2.38 2.64", "Ta 1.17 5.23 2.76", "Ta 5.84 8.01 3.35", "Ta 5.84 10.88 3.86", "Ta 5.84 13.76 3.92", "Ta 3.51 1.32 3.94", "Ta 3.51 4.17 4.03", "Ta 3.51 6.97 4.49", "Ta 3.51 9.79 5.07", "Ta 3.51 12.68 5.23", "Ta 1.17 0.24 5.26", "Ta 1.17 3.11 5.34", "Ta 1.17 5.95 5.66", "Ta 5.84 8.72 6.27", "Ta 5.84 11.58 6.53", "Ta 5.84 14.46 6.59", "Ta 3.51 2.00 6.66", "Ta 3.51 4.85 6.78", "Ta 3.51 7.72 7.50", "Ta 3.51 10.50 7.87", "Ta 3.51 13.34 7.93", "Ta 1.17 0.87 7.96", "Ta 1.17 3.75 8.08", "Ta 1.17 6.71 8.69", "Ta 5.84 9.50 9.17", "Ta 5.84 12.28 9.28", "Ta 5.84 15.13 9.30", "Ta 3.51 2.61 9.35", "Ta 3.51 5.42 9.39", "Ta 3.51 8.51 10.41", "Ta 3.51 11.30 10.62", "Ta 3.51 14.11 10.62", "Ta 1.17 1.60 10.65", "Ta 1.17 4.51 10.74", "Ta 3.51 6.23 11.86", "Ta 3.51 0.66 12.00", "Ta 5.84 13.19 12.01", "Ta 3.51 3.44 12.02", "Ta 5.84 10.44 12.04", "Ta 5.84 7.75 12.37", "Ta 1.17 5.05 13.38", "Ta 1.17 2.23 13.38", "Ta 3.51 14.74 13.39", "Ta 3.51 11.88 13.44", "Ta 3.51 9.02 13.52", "Ta 3.51 6.24 14.49", "Ta 3.51 3.37 14.75", "Ta 3.51 0.51 14.77", "Ta 5.84 12.95 14.80", "Ta 5.84 10.09 14.92", "Ta 1.17 7.31 15.51", "Ta 1.17 4.44 16.02", "Ta 1.17 1.56 16.08", "Ta 3.51 14.00 16.11", "Ta 3.51 11.15 16.20", "Ta 3.51 8.35 16.66", "Ta 3.51 5.53 17.24", "Ta 3.51 2.65 17.39", "Ta 5.84 15.08 17.42", "Ta 5.84 12.22 17.50", "Ta 5.84 9.37 17.82", "Ta 1.17 6.60 18.43", "Ta 1.17 3.75 18.70", "Ta 1.17 0.87 18.75", "Ta 3.51 13.33 18.82", "Ta 3.51 10.47 18.95", "Ta 3.51 7.61 19.66", "Ta 3.51 4.83 20.04", "Ta 3.51 1.99 20.09", "Ta 5.84 14.45 20.13", "Ta 5.84 11.58 20.24", "Ta 5.84 8.61 20.85", "Ta 1.17 5.83 21.33", "Ta 1.17 3.04 21.44", "Ta 1.17 0.20 21.46", "Ta 3.51 12.71 21.52", "Ta 3.51 9.90 21.55", "Ta 3.51 6.81 22.57", "Ta 3.51 4.02 22.78", "Ta 3.51 1.21 22.79", "Ta 5.84 13.72 22.81", "Ta 5.84 10.81 22.91", "Ta 3.51 9.10 24.02", "Ta 3.51 14.66 24.16", "Ta 1.17 2.13 24.17", "Ta 3.51 11.88 24.18", "Ta 1.17 4.88 24.20"]}, "notes_on_the_results": {"doubts": ["Few or none of the search's random starts led straight to this form, so a lower one may well exist.", "A lower candidate was set aside, since its grains had distorted to their middles or its relaxation hadn't ended.", "The grains are distorted even in their middles (an atom's neighbours lie up to 0.24 Å from their places), so the two boundaries interact. ", "In r²SCAN the cleaved cell is spin-polarised."]}, "run_times": ["search for the boundary's low forms, on the learned potential NEP89 (in LAMMPS) and the learned potential PET-MAD, 4 runs: 1,089 to 1,370 s each on 16 vCPUs (AMD EPYC, Intel Xeon).", "r²SCAN relaxation of the bulk, in our DFT code (1 atoms): 16 s on 16 vCPUs (AMD EPYC).", "r²SCAN relaxation of one form of the boundary, with single points of it and of the perfect crystal, in our DFT code, 3 runs (96 to 110 atoms): 916 to 2,396 s each on 16 vCPUs (AMD EPYC, Intel Xeon).", "r²SCAN relaxation of one form of the boundary, with single points of it and of the perfect crystal, in our DFT code (194 atoms): 1,639 s on 32 vCPUs (Intel Xeon).", "r²SCAN relaxation of one form of the boundary, with single points of it and of the perfect crystal, in our DFT code, 3 runs (96 to 194 atoms): 36 to 61 s each on one H100.", "r²SCAN single points of the bicrystal and the perfect crystal, in our DFT code (96 atoms): 86 s on one H100.", "search for the weakest cut, on the learned potential PET-MAD (96 atoms): 60 s on 16 vCPUs (AMD EPYC).", "r²SCAN relaxation and single point of the cleaved cell, in our DFT code, 3 runs (56 to 96 atoms): 269 to 656 s each on one H100.", "PBEsol relaxation of the bulk, in our DFT code (1 atoms): 15 s on 16 vCPUs (AMD EPYC).", "PBEsol single points of the bicrystal and the perfect crystal, in our DFT code (96 atoms): 41 s on one H100.", "PBEsol single point of the cleaved cell, in our DFT code (96 atoms): 43 s on one H100.", "RPBE relaxation of the bulk, in our DFT code (1 atoms): 19 s on 16 vCPUs (AMD EPYC).", "RPBE single points of the bicrystal and the perfect crystal, in our DFT code (96 atoms): 63 s on one H100.", "RPBE single point of the cleaved cell, in our DFT code (96 atoms): 73 s on one H100.", "search for the perfect crystal's weakest flat cut, on the learned potential PET-MAD (56 atoms): 23 s on 8 vCPUs (Intel Xeon)."]}